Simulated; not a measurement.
{"formula": "HgGeSe", "space_group": "Pmn2_1", "property": "Seebeck coefficient against doping and temperature", "of": {"carriers": "holes"}, "method": {"name": "Boltzmann equation at a constant relaxation time, on HSE06's bands with spin–orbit coupling, as our own script fitted them to its levels and r²SCAN's", "program": "The DFT code and BoltzTraP2 26.3.1", "known_error": "In our tests on 16 doped crystals with gaps under 1 eV in r²SCAN, it missed 66 measured coefficients by 20 μV/K in the median, and nine in ten by under 70."}, "notes": ["BoltzTraP2 interpolated the bands from 570 k-points that symmetry leaves distinct, and misses further points near the edges by about 2 meV.", "The undoped values hang on the gap, and the coefficient above all on the assumption that electrons and holes have the same relaxation time. At 300 K they hold only for a perfect crystal, since a real one's defects can outnumber so few carriers.", "Each mass is that of one parabolic band with as many holes and the same conductivity or Seebeck coefficient. Those are of the holes alone, and count the undoped crystal's own among them.", "The values without an axis are for grains of all orientations side by side.", "While one sign of carrier conducts, the coefficient depends on how the relaxation time changes with energy, and not on its length. The second set of values has scattering in proportion to the density of states, which in doped crystals missed measurements by more, nearly always falling short, and sometimes had the wrong sign.", "The highest power factor is sought among the dopings of 10¹⁷ to 10²¹ per cm³ that give the coefficient the carriers' own sign, and leave the Fermi level within 0.5 eV of the gap.", "Doping only moves the Fermi level in the static crystal's bands, which is crude at 10²¹ per cm³. Phonon drag and polarons are left out, and whether the crystal can be so doped or so heated isn't calculated."], "caution": "Some of these results are doubtful; see the notes after them.", "values": {"net_doping_per_cm3": [1e+18, 1e+19, 1e+20, 1e+21], "seebeck_coefficient_microvolt_per_K": {"300 K": [537, 340, 152, 43], "600 K": [137, 407, 230, 83], "900 K": [-83, 152, 275, 116]}, "seebeck_coefficient_with_scattering_by_density_of_states_microvolt_per_K": {"300 K": [492, 297, 121, 9], "600 K": [-243, 317, 184, 37], "900 K": [-265, -157, 200, 70]}, "seebeck_coefficient_by_axis_microvolt_per_K": {"a": {"300 K": [525, 329, 150, 54], "600 K": [-185, 382, 240, 98], "900 K": [-260, -85, 278, 132]}, "b": {"300 K": [544, 346, 155, 46], "600 K": [310, 419, 233, 90], "900 K": [79, 280, 285, 124]}, "c": {"300 K": [534, 336, 150, 29], "600 K": [215, 402, 220, 61], "900 K": [-43, 182, 257, 89]}}, "conductivity_over_relaxation_time_1e18_per_ohm_m_s": {"300 K": [0.061, 0.61, 6.0, 50], "600 K": [0.14, 0.59, 5.7, 49], "900 K": [1.0, 1.0, 5.4, 47]}, "conductivity_over_relaxation_time_by_axis_1e18_per_ohm_m_s": {"a": {"300 K": [0.029, 0.29, 2.7, 27], "600 K": [0.12, 0.29, 2.7, 27], "900 K": [1.2, 0.86, 2.7, 27]}, "b": {"300 K": [0.09, 0.91, 9.3, 79], "600 K": [0.17, 0.9, 8.8, 79], "900 K": [1.1, 1.4, 8.5, 77]}, "c": {"300 K": [0.062, 0.62, 6.1, 43], "600 K": [0.12, 0.58, 5.5, 40], "900 K": [0.82, 0.9, 4.9, 36]}}, "undoped_seebeck_coefficient_microvolt_per_K": {"300 K": -243, "600 K": -138, "900 K": -110}, "undoped_seebeck_coefficient_with_scattering_by_density_of_states_microvolt_per_K": {"300 K": -646, "600 K": -369, "900 K": -270}, "undoped_seebeck_coefficient_by_axis_microvolt_per_K": {"a": {"300 K": -621, "600 K": -362, "900 K": -272}, "b": {"300 K": 40, "600 K": 55, "900 K": 48}, "c": {"300 K": -61, "600 K": -58, "900 K": -71}}, "undoped_conductivity_over_relaxation_time_1e18_per_ohm_m_s": {"300 K": 0.00073, "600 K": 0.14, "900 K": 1.0}, "undoped_conductivity_over_relaxation_time_by_axis_1e18_per_ohm_m_s": {"a": {"300 K": 0.00085, "600 K": 0.17, "900 K": 1.2}, "b": {"300 K": 0.00076, "600 K": 0.15, "900 K": 1.1}, "c": {"300 K": 0.00058, "600 K": 0.11, "900 K": 0.83}}, "undoped_carriers_of_each_sign_per_cm3": {"300 K": 4100000000000000.0, "600 K": 8.1e+17, "900 K": 6.1e+18}, "fermi_level_below_the_valence_band_top_eV": {"300 K": [-0.1, -0.03, 0.04, 0.25], "600 K": [-0.23, -0.13, 0.01, 0.23], "900 K": [-0.27, -0.22, -0.05, 0.21]}, "conductivity_mass_in_electron_masses": {"300 K": [0.47, 0.46, 0.47, 0.57], "600 K": [0.49, 0.49, 0.5, 0.58], "900 K": [0.52, 0.52, 0.53, 0.6]}, "seebeck_mass_in_electron_masses": {"300 K": [1.4, 1.4, 1.3, 1.4], "600 K": [1.3, 1.3, 1.3, 1.5], "900 K": [1.4, 1.4, 1.4, 1.4]}, "highest_power_factor_over_relaxation_time_1e10_W_per_m_K2_s": {"300 K": 14, "600 K": 36, "900 K": 64}, "doping_at_that_power_factor_per_cm3": {"300 K": 1e+20, "600 K": 4e+20, "900 K": 7e+20}, "seebeck_coefficient_at_that_power_factor_microvolt_per_K": {"300 K": 150, "600 K": 137, "900 K": 137}, "gap_of_these_bands_eV": 0.45}, "structure": {"cell": {"a": 3.644, "b": 7.457, "c": 5.806}, "sites": [["Hg", "2a", 0, 0.0284, 0], ["Ge", "2a", 0, 0.6318, 0.353], ["Se", "2a", 0, 0.6026, 0.7954]], "relaxed_in": "r²SCAN+rVV10", "starting_structure": "a calculated one from the Alexandria database"}, "ground_state": {"method": "r²SCAN+rVV10", "program": "dft", "energy_above_hull_meV_per_atom": 83, "magnetic_order": "none"}, "notes_on_the_results": {"notes": ["The bands are r²SCAN's, corrected by a fit to HSE06's own levels at 42 k-points. Near the edges the fit misses a point that is left out of it by about 3 meV, on average.", "The bands have a gap of 0.45 eV, against a gap of 0.38 eV in r²SCAN with spin–orbit coupling. HSE06 was made self-consistent on a thin k-mesh, which can widen a narrow gap by about 0.05 eV.", "Within 0.3 eV of their top, the valence bands have maxima at a point near k = (0.09, 0, 0.28) (4 valleys). Here k is in the reciprocal axes of the conventional cell. Valleys with a barrier of under 15 meV between them count as one.", "The undoped crystal's own electrons and holes change the coefficient by 10 μV/K or more up to 10¹⁹ per cm³ at 600 K and up to 10¹⁹ at 900 K, and the second set's often at heavier doping and lower temperature too. Those values, of which some even have their sign reversed, hang on the gap, and on giving electrons and holes the same relaxation time.", "The remaining notes are on the crystal's structure and ground state.", "The crystal's relaxation moved far from the starting structure.", "Another structure of this formula, one from Alexandria in space group P2_1/m, lies 12 meV per atom below the crystal.", "In r²SCAN+rVV10, a gap as narrow as this crystal's is often half the real one, or less."]}, "run_times": {"this_property": ["r²SCAN single point, 2 runs (6 atoms): 8 s (60 k-points) and 14 s (240 k-points) on 4 vCPUs (AMD EPYC).", "r²SCAN single point with band energies, 5 runs (6 atoms, 144 k-points): from 11 s (bands at 10 k-points) to 23 s (bands at 164 k-points) on 4 vCPUs (AMD EPYC), summing to 72 s.", "r²SCAN+SOC single point with band energies, 7 runs (6 atoms, 120 k-points): from 18 s (bands at 15 k-points) to 39 s (bands at 126 k-points) on 16 vCPUs (AMD EPYC), summing to 3.6 min.", "r²SCAN+SOC single point with band energies, 2 runs (6 atoms, 120 k-points): 37 s (bands at 12 k-points) and 40 s (bands at 9 k-points) on 4 vCPUs (AMD EPYC).", "Gaussian-process model of a hybrid's correction to the bands, 3 runs: 2 to 3 s each on 4 vCPUs, summing to 7 s.", "HSE06+SOC single point with band energies, 2 runs (6 atoms, 45 k-points, light settings): 2.3 min (bands at 12 k-points) and 2.8 min (bands at 18 k-points) on 16 vCPUs (AMD EPYC).", "BoltzTraP2, band interpolation and Boltzmann transport (6 atoms, 8 bands, 570 irreducible k-points): 25 s on 4 vCPUs (Intel Xeon).", "BoltzTraP2, band interpolation and search for valleys (6 atoms, 8 bands, 570 irreducible k-points): 18 s on 4 vCPUs (Intel Xeon).", "Together these used 2.6 vCPU-hours."]}}